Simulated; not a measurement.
{"formula": "Y12Ni6Pt", "space_group": "Im-3", "property": "orbital make-up of the electronic states", "method": {"name": "r²SCAN, with Löwdin's projections of the states", "program": "our DFT code", "known_error": "In our tests on 61 crystals, our DFT code and VASP agreed within 0.05 eV on a centre and 1 point on a share nine times in ten, but another choice of orbitals often changes a share by 10 to 60% of itself, and typically moves a centre by 0.1 eV, or by 0.3 for an early metal's d and 0.7 for a metal's p."}, "notes": ["Our DFT code projects the states on free atoms' orbitals, made orthogonal by Löwdin's method, and our own script averages over energy, so counts and shares are approximate.", "A shell's centre is the mean energy of the middle 80% of its filled states, over all its element's atoms, and its marks are the means around their 10% and 90% points. Its count includes its share of the bonds, so a formally empty shell has one too.", "Energies are from the Fermi level, and states are counted down to −12 eV, or −17 for Y 4d. A shell may have gaps between its marks, so its centre is a mean and needn't be a level. Weight in a distant band can pull a mark far out, and the centre too.", "Densities of states are of both spins, and are converged to about 5%, except beside narrow peaks and in dips. Those at the Fermi level are averaged over about 0.1 eV, so beside a steep edge they take in its tail.", "The rest of the states lies in shells that aren't named, such as most elements' outer s, or in no orbital, as between the atoms. Most metals' empty p shells aren't projected on, so their neighbours' counts and shares take in part of that weight.", "The d shell of Y is wide enough to take in part of the neighbours' states, so its weight in the filled states and at the Fermi level can be too high.", "These states are calculated without spin–orbit coupling, which would split Pt 5d."], "caution": "The crystal's structure or ground state is in some doubt; see the notes after the results.", "structure": {"cell": {"a": 9.597}, "sites": [["Y", "24g", 0, 0.1857, 0.2985], ["Ni", "12e", 0.1232, 0, 0.5], ["Pt", "2a", 0, 0, 0]], "relaxed_in": "r²SCAN", "starting_structure": "a calculated one from the Alexandria database"}, "values": {"filled_shells": {"Y 4d": {"electrons_per_atom": 2.1, "centre_eV": -1.58, "lower_mark_eV": -3.3, "upper_mark_eV": -0.2}, "Ni 3d": {"electrons_per_atom": 8.9, "centre_eV": -2.01, "lower_mark_eV": -2.7, "upper_mark_eV": -1.1}, "Pt 5d": {"electrons_per_atom": 9.1, "centre_eV": -2.82, "lower_mark_eV": -3.2, "upper_mark_eV": -2.0}}, "states_at_the_fermi_level_per_eV_per_atom": 0.94, "mean_states_per_eV_per_atom_in_ranges_from_the_fermi_level": {"−1.5 to 0 eV": 0.93, "−0.3 to 0 eV": 1.04, "0 to 0.3 eV": 0.85, "0 to 1.5 eV": 0.93}, "shares_at_the_fermi_level_percent": {"Y 4d": 66, "Ni 3d": 15, "Pt 5d": 1, "the rest": 19}, "states_at_the_fermi_level_per_eV_per_atom_of_its_element": {"Y 4d": 0.98, "Ni 3d": 0.44, "Pt 5d": 0.097}}, "ground_state": {"method": "r²SCAN", "program": "our DFT code", "energy_above_hull_meV_per_atom": 55, "magnetic_order": "ferromagnetic", "kind_of_order_is_decided_in_this_method": false}, "notes_on_the_results": {"notes": ["Within 1.5 eV of the Fermi level the density of states, per eV and atom and averaged over about 0.1 eV, is highest (2.07) at the lower end of that range. Within 1.5 eV of the Fermi level it is lowest (0.52) at +0.45 eV.", "The remaining notes are on the crystal's structure and ground state.", "The magnetic order is undecided, since the lowest states are too close to rank with confidence. DFT often gives a metal weak moments that the real one lacks, so this one's may not be real."]}, "run_times": {"this_property": ["Our DFT code, r²SCAN single point with density of states (19 atoms, 6×6×6 k-mesh, 10×10×10 k-mesh for the density of states, spin-polarised): 3.2 min on 16 vCPUs (Intel Xeon)."]}}